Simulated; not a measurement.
{"formula": "LaInBi2", "space_group": "P4/mmm", "property": "orbital make-up of the electronic states", "method": {"name": "r²SCAN+rVV10, with Löwdin's projections of the states", "program": "our DFT code", "known_error": "In our tests on 61 crystals, our DFT code and VASP agreed within 0.05 eV on a centre and 1 point on a share nine times in ten, but another choice of orbitals often changes a share by 10 to 60% of itself, and typically moves a centre by 0.1 eV, or by 0.3 for an early metal's d and 0.7 for a metal's p."}, "notes": ["Our DFT code projects the states on free atoms' orbitals, made orthogonal by Löwdin's method, and our own script averages over energy, so counts and shares are approximate.", "A shell's centre is the mean energy of the middle 80% of its filled states, over all its element's atoms, and its marks are the means around their 10% and 90% points. Its count includes its share of the bonds, so a formally empty shell has one too.", "Energies are from the Fermi level, and states are counted down to −12 eV, or −17 for La 5d, In 5s, In 5p, Bi 6s and Bi 6p. A shell may have gaps between its marks, so its centre is a mean and needn't be a level. Weight in a distant band can pull a mark far out, and the centre too.", "Densities of states are of both spins, and are converged to about 5%, except beside narrow peaks and in dips. Those at the Fermi level are averaged over about 0.1 eV, so beside a steep edge they take in its tail.", "The rest of the states lies in shells that aren't named, such as most elements' outer s, or in no orbital, as between the atoms. Most metals' empty p shells aren't projected on, so their neighbours' counts and shares take in part of that weight.", "The d shell of La is wide enough to take in part of the neighbours' states, so its weight in the filled states and at the Fermi level can be too high.", "The f shell of La is empty in the free atom, so its count is mixed in from other states, and its weight in the filled states and at the Fermi level depends much on the projection.", "These states are calculated without spin–orbit coupling, which would split Bi 6p and In 5p."], "values": {"filled_shells": {"La 5d": {"electrons_per_atom": 2.2, "centre_eV": null, "lower_mark_eV": null, "upper_mark_eV": -0.6}, "La 4f": {"electrons_per_atom": 0.2, "centre_eV": -1.16, "lower_mark_eV": -3.9, "upper_mark_eV": -0.1}, "In 5s": {"electrons_per_atom": 1.4, "centre_eV": -5.02, "lower_mark_eV": -6.9, "upper_mark_eV": -1.0}, "In 5p": {"electrons_per_atom": 1.7, "centre_eV": null, "lower_mark_eV": null, "upper_mark_eV": -0.6}, "Bi 6s": {"electrons_per_atom": 1.7, "centre_eV": -11.0, "lower_mark_eV": -12.0, "upper_mark_eV": -6.7}, "Bi 6p": {"electrons_per_atom": 3.2, "centre_eV": -2.72, "lower_mark_eV": -5.3, "upper_mark_eV": -0.7}}, "states_at_the_fermi_level_per_eV_per_atom": 0.53, "mean_states_per_eV_per_atom_in_ranges_from_the_fermi_level": {"−1.5 to 0 eV": 0.52, "−0.3 to 0 eV": 0.48, "0 to 0.3 eV": 0.64, "0 to 1.5 eV": 0.57}, "shares_at_the_fermi_level_percent": {"Bi 6p": 43, "La 5d": 21, "In 5p": 14, "La 4f": 9, "In 5s": 6, "Bi 6s": 3, "the rest": 3}, "states_at_the_fermi_level_per_eV_per_atom_of_its_element": {"La 5d": 0.45, "La 4f": 0.2, "In 5s": 0.13, "In 5p": 0.3, "Bi 6s": 0.028, "Bi 6p": 0.46}}, "structure": {"cell": {"a": 5.07, "c": 4.601}, "sites": [["La", "1a", 0, 0, 0], ["In", "1c", 0.5, 0.5, 0], ["Bi", "2e", 0, 0.5, 0.5]], "relaxed_in": "r²SCAN+rVV10", "starting_structure": "a calculated one from the Alexandria database"}, "ground_state": {"method": "r²SCAN+rVV10", "program": "our DFT code", "energy_above_hull_meV_per_atom": 30, "magnetic_order": "none"}, "notes_on_the_results": {"notes": ["Part of La 5d lies far down, among the s bands, which pull its lower mark down to −8.7 eV, and can pull its centre too, which comes out at −2.75 eV, so neither is given as a value.", "Part of In 5p lies far down, among the s bands, which pull its lower mark down to −10.7 eV, and can pull its centre too, which comes out at −3.20 eV, so neither is given as a value.", "Within 1.5 eV of the Fermi level the density of states, per eV and atom and averaged over about 0.1 eV, is highest (0.69) at +0.25 eV. Within 1.5 eV of the Fermi level it is lowest (0.45) at +0.60 eV.", "The remaining notes are on the crystal's structure and ground state.", "Another structure of this formula, one built by analogy with a form of LaGaBi₂, in space group P6/mmm, lies 22 meV per atom below the crystal."]}, "run_times": {"this_property": ["Our DFT code, r²SCAN+rVV10 single point with density of states (4 atoms, 392 k-points, 2,366-point k-mesh for the density of states): 29 s on 4 vCPUs (AMD EPYC)."]}}